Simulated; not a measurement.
{"conductor": "Ru (hcp)", "boundary": "(10-11)[1-210] symmetric tilt boundary", "disorientation_deg": 58, "guest": "Cu", "series": ["The resistance that guests add to the (10-11)[1-210] symmetric tilt boundary of Ru (hcp)", "The resistance that Cu adds to conductors' grain boundaries"], "method": "Landauer transmission at zero bias between two semi-infinite perfect crystals, from plane-wave PAW DFT in our DFT code, in r²SCAN, PBEsol and LAK (the meta-GGA of Lebeda, Aschebrock and Kümmel), all on one structure. The junction's potential comes from a slab of 46 atoms, with about 15 Å or more of each crystal, k-points that span 38 Å or more, a Gaussian smearing of 0.1 eV and no search for lower electronic states. Each crystal's potential comes from a bulk run of its own. The plane waves fade out smoothly around 450 eV in r²SCAN, 360 eV in PBEsol and 570 eV in LAK. The conductance per area, G, is averaged over the electrons' energies at 300 K, with the atoms at rest, and is summed over 1,799 inequivalent k-points in r²SCAN, which the program refined. With G₁ and G₂ the perfect crystals' ballistic conductances, the specific resistance is 1/G − (1/G₁ + 1/G₂)/2, a formula that takes the arriving electrons' directions to be randomised. 1 fΩ m² is 10⁻¹⁵ Ω m². Those sizes and methods are of the cell with 7.6 guests per nm². The clean boundary has the same cutoffs, in its own repeat.", "structure_found_by": "The clean boundary is flat, ordered and at 0 K. 1,969 trials on interatomic potentials, ranked by the learned potential PET-MAD, proposed its forms. r²SCAN relaxed the best in a periodic bicrystal, whose boundaries are about 14 Å apart, and this is the lowest that ended soundly, or the simplest that ties with it. It was then set between two perfect crystals at r²SCAN's lattice, which were held at the offset of that bicrystal's grains, and r²SCAN relaxed the 19 Å between them again, in a slab with about 7 Å or more of each. At 1.52 guests per nm², a learned potential proposed the guest's sites, r²SCAN relaxed 4 of them, and the lowest sound one was taken. Each denser cell starts from that site in a smaller repeat, with no new search, so it needn't be the lowest form at its coverage, and whether it would form wasn't calculated. Every cell was relaxed as a bicrystal with guests at one of its two boundaries, whose grains could part and slide, and then between perfect crystals as the clean one was. The guests are an ordered array, and not a random one. The dilute guest had no moment over 0.1 μB, so no cell has spin.", "tests": "On 15 ordered grain boundaries in 11 conductors, 25 Å of each crystal in the slab changed the resistance by at most 0.5%. Relaxing a region about 10 Å thicker around each of those boundaries changed its resistance by at most 2%. As a second code, SIESTA with TBtrans repeated 200 of our smaller ordered boundaries in PBEsol, on the same structures and by the same formula. Of those, 95 had a guest, and 183 were drawn at random. It gave no result on 2 more. Our DFT code's whole resistance differed from SIESTA's by a median 1.3%, and by at most 20%. In seven null tests, in which the guest was the host's own atom in a shaken supercell, the resistance came within 1.5% of the clean boundary's, and our margin for a real change is twice that. Without the refined run, what the guests add in the main method moved by a median 0.2% of the clean boundary's resistance, and by at most 3%, in 51 cells of 19 cases. A null test at copper's coherent twin was then 3.6% off, so without that run the margin is 7% at a boundary that reflects under a tenth.", "lab_check": "We found no usable measurement of what a known amount of an impurity adds to a boundary's resistance. On elemental metals' clean boundaries this method missed its lab check, as in earlier studies, since real polycrystals resisted up to several times as much.", "the_dilute_site": {"about": "In r²SCAN, PBEsol and RPBE, on r²SCAN's structures, scaled to each method's lattice, at a fixed length and at 0 K. A negative energy favours the boundary over the guest's lowest site in the bulk. In 20 tests, twice the area moved such an energy by about 0.04 eV on average (3 to 6% of the mean size), and by 0.2 eV at most. The lab check above isn't of these energies.", "sort": "in place of Ru", "distance_from_the_boundary's_plane_A": 0.0}, "by_coverage": [{"guests_per_nm2": 1.52, "guests'_spacing_along_their_rows_and_between_those_A": [8.3, 7.9], "doubts": ["Some of these results are doubtful; see the notes after them."], "results": {"r²SCAN": {"specific_resistance_fOhm_m2": 0.421, "conductance_per_fOhm_m2": 0.9647, "perfect_crystal's_ballistic_conductance_per_fOhm_m2": 1.62, "percent_of_channels_reflected": 40.6, "program's_estimate_of_the_k_sum's_error_in_the_conductance_percent": 0.8}, "PBEsol": {"specific_resistance_fOhm_m2": 0.421, "conductance_per_fOhm_m2": 0.9623, "perfect_crystal's_ballistic_conductance_per_fOhm_m2": 1.62, "percent_of_channels_reflected": 40.5, "program's_estimate_of_the_k_sum's_error_in_the_conductance_percent": 0.8}, "LAK": {"specific_resistance_fOhm_m2": 0.425, "conductance_per_fOhm_m2": 0.9628, "perfect_crystal's_ballistic_conductance_per_fOhm_m2": 1.63, "percent_of_channels_reflected": 40.9, "program's_estimate_of_the_k_sum's_error_in_the_conductance_percent": 0.8}}, "clean_boundary's_specific_resistance_fOhm_m2": {"r²SCAN": 0.284, "PBEsol": 0.284, "LAK": 0.288}, "added_resistance_fOhm_m2": {"r²SCAN": 0.137, "PBEsol": 0.137, "LAK": 0.137}, "added_as_percent_of_the_clean": {"r²SCAN": 48, "PBEsol": 48, "LAK": 48}, "agreement": "All 3 methods with a value have it raise the resistance, by 48%.", "in_r²SCAN": {"guest's_neighbours_within_1.25_times_its_shortest_bonds_A": {"Ru": [2.53, 2.53, 2.61, 2.61, 2.61, 2.61, 2.61, 2.65, 2.65, 2.69, 2.69]}, "widening_over_the_clean_boundary_A": -0.02, "grains'_slide_from_the_start_A": 0.0, "largest_change_in_a_distance_under_3.5_A_from_the_start_A": 0.01, "guest's_Bader_charge_e": 0.03}, "notes_on_the_results": {"doubts": ["In r²SCAN and PBEsol and LAK this cell or the clean one lacks the second, refined self-consistent run, so their difference is less sure."]}}, {"guests_per_nm2": 2.53, "guests'_spacing_along_their_rows_and_between_those_A": [6.3, 6.2], "doubts": ["Some of these results are doubtful; see the notes after them."], "results": {"r²SCAN": {"specific_resistance_fOhm_m2": 0.478, "conductance_per_fOhm_m2": 0.9146, "perfect_crystal's_ballistic_conductance_per_fOhm_m2": 1.62, "percent_of_channels_reflected": 43.7, "program's_estimate_of_the_k_sum's_error_in_the_conductance_percent": 0.8}, "PBEsol": {"specific_resistance_fOhm_m2": 0.478, "conductance_per_fOhm_m2": 0.911, "perfect_crystal's_ballistic_conductance_per_fOhm_m2": 1.61, "percent_of_channels_reflected": 43.6, "program's_estimate_of_the_k_sum's_error_in_the_conductance_percent": 0.7}, "LAK": {"specific_resistance_fOhm_m2": 0.481, "conductance_per_fOhm_m2": 0.9136, "perfect_crystal's_ballistic_conductance_per_fOhm_m2": 1.63, "percent_of_channels_reflected": 43.9, "program's_estimate_of_the_k_sum's_error_in_the_conductance_percent": 0.7}}, "clean_boundary's_specific_resistance_fOhm_m2": {"r²SCAN": 0.284, "PBEsol": 0.284, "LAK": 0.288}, "added_resistance_fOhm_m2": {"r²SCAN": 0.193, "PBEsol": 0.195, "LAK": 0.193}, "added_as_percent_of_the_clean": {"r²SCAN": 68, "PBEsol": 69, "LAK": 67}, "agreement": "All 3 methods with a value have it raise the resistance, by 67% to 69%.", "in_r²SCAN": {"guest's_neighbours_within_1.25_times_its_shortest_bonds_A": {"Ru": [2.53, 2.53, 2.6, 2.6, 2.6, 2.6, 2.61, 2.65, 2.65, 2.69, 2.69]}, "widening_over_the_clean_boundary_A": -0.04, "grains'_slide_from_the_start_A": 0.0, "largest_change_in_a_distance_under_3.5_A_from_the_start_A": 0.06, "guest's_Bader_charge_e": 0.03}, "notes_on_the_results": {"doubts": ["In r²SCAN and PBEsol and LAK this cell or the clean one lacks the second, refined self-consistent run, so their difference is less sure."]}}, {"guests_per_nm2": 7.6, "guests'_spacing_along_their_rows_and_between_those_A": [2.7, 4.9], "doubts": ["Some of these results are doubtful; see the notes after them."], "results": {"r²SCAN": {"specific_resistance_fOhm_m2": 0.41, "conductance_per_fOhm_m2": 0.9746, "perfect_crystal's_ballistic_conductance_per_fOhm_m2": 1.62, "percent_of_channels_reflected": 39.9, "program's_estimate_of_the_k_sum's_error_in_the_conductance_percent": 0.5}, "PBEsol": {"specific_resistance_fOhm_m2": 0.411, "conductance_per_fOhm_m2": 0.9716, "perfect_crystal's_ballistic_conductance_per_fOhm_m2": 1.62, "percent_of_channels_reflected": 39.9, "program's_estimate_of_the_k_sum's_error_in_the_conductance_percent": 0.5}, "LAK": {"specific_resistance_fOhm_m2": 0.41, "conductance_per_fOhm_m2": 0.9756, "perfect_crystal's_ballistic_conductance_per_fOhm_m2": 1.63, "percent_of_channels_reflected": 40.0, "program's_estimate_of_the_k_sum's_error_in_the_conductance_percent": 0.5}}, "clean_boundary's_specific_resistance_fOhm_m2": {"r²SCAN": 0.284, "PBEsol": 0.284, "LAK": 0.288}, "added_resistance_fOhm_m2": {"r²SCAN": 0.125, "PBEsol": 0.127, "LAK": 0.122}, "added_as_percent_of_the_clean": {"r²SCAN": 44, "PBEsol": 45, "LAK": 42}, "agreement": "All 3 methods with a value have it raise the resistance, by 42% to 45%.", "in_r²SCAN": {"guest's_neighbours_within_1.25_times_its_shortest_bonds_A": {"Ru": [2.48, 2.48, 2.56, 2.56, 2.56, 2.56, 2.61, 2.63, 2.63], "Cu": [2.7, 2.7]}, "widening_over_the_clean_boundary_A": -0.17, "grains'_slide_from_the_start_A": 0.01, "largest_change_in_a_distance_under_3.5_A_from_the_start_A": 0.08, "guest's_Bader_charge_e": 0.04}, "notes_on_the_results": {"doubts": ["In r²SCAN and PBEsol and LAK this cell or the clean one lacks the second, refined self-consistent run, so their difference is less sure."]}}], "the_boundary": {"about": "In r²SCAN, for the clean boundary in the periodic bicrystal. A bond joins atoms within 3.24 Å. An atom is disturbed if its neighbours lie, as a root mean square, over a tenth of the shortest bond from their places in either grain.", "lattice_constants_A": [2.704, 2.704, 4.262], "energy_J_m2": 0.591, "excess_volume_A3_per_A2": 0.06, "repeat's_area_A2": 13.2, "the_boundary's_plane_is": "a mirror", "disturbed_atoms_per_nm2": 15.2, "net_bonds_missing_per_nm2": 0.0, "shortest_distances_A": {"bicrystal": {"Ru–Ru": 2.53}, "bulk": {"Ru–Ru": 2.64}}}, "structure_at_7.6_guests_per_nm2": {"guest's_place_among_the_atoms_between_counted_from_0": 9, "repeat_in_the_plane_A": [[2.7041, 0.0, 0.0], [-1.352, 4.8633, 0.0]], "lower_crystal": {"fills_the_heights_below_A": 5.163, "vectors_A": [[-2.7041, 0.0, 0.0], [-1.3521, -4.8633, 0.0], [1.352, 1.1277, 2.0524]], "atoms_A": [["Ru", -2.031, 5.609, 6.36], ["Ru", -0.679, 4.117, 8.071]]}, "atoms_between_A": [["Ru", 0.673, 2.996, 6.013], ["Ru", 2.025, 0.751, 6.364], ["Ru", -0.679, 4.123, 8.073], ["Ru", 0.673, 1.877, 8.405], ["Ru", 2.025, 0.396, 10.126], ["Ru", -0.679, 3.02, 10.473], ["Ru", 0.673, 1.534, 12.149], ["Ru", 0.673, 4.099, 12.502], ["Ru", -0.679, 2.632, 14.348], ["Cu", 0.674, 0.381, 14.348], ["Ru", 0.673, 4.099, 16.194], ["Ru", 0.673, 1.534, 16.546], ["Ru", -0.679, 3.02, 18.222], ["Ru", 2.025, 0.396, 18.57], ["Ru", 0.673, 1.876, 20.29], ["Ru", -0.679, 4.123, 20.622], ["Ru", 2.025, 0.751, 22.332], ["Ru", 0.673, 2.996, 22.682]], "upper_crystal": {"fills_the_heights_above_A": 23.532, "vectors_A": [[2.7041, 0.0, 0.0], [1.3521, 4.8633, 0.0], [-1.352, -1.1277, 2.0524]], "atoms_A": [["Ru", -0.679, 4.117, 20.625], ["Ru", -2.031, 5.609, 22.335]]}}, "run_times": ["r²SCAN relaxation between two leads, in our DFT code, 2 runs (30 atoms): 27 to 59 s each on 16 vCPUs (AMD EPYC).", "r²SCAN relaxation of a bicrystal and its third vector, in our DFT code, 2 runs (84 to 140 atoms): 76 to 146 s each on 32 vCPUs (AMD EPYC).", "r²SCAN relaxation of a bicrystal and its third vector, in our DFT code, 2 runs (84 to 140 atoms): 11 to 19 s each on one H200.", "r²SCAN relaxation between two leads, in our DFT code, 2 runs (90 to 150 atoms): 266 to 423 s each on 32 vCPUs (AMD EPYC, Intel Xeon).", "r²SCAN transmission in our DFT code, 2 runs (138 to 230 atoms): 1,542 to 3,509 s each on 32 vCPUs (AMD EPYC, Intel Xeon).", "PBEsol transmission in our DFT code, 2 runs (138 to 230 atoms): 1,177 to 5,766 s each on 32 vCPUs (AMD EPYC, AMD EPYC 9755).", "LAK transmission in our DFT code, in which at least one calculation stopped for want of memory (230 atoms): 1,042 s on 32 vCPUs (AMD EPYC).", "LAK transmission in our DFT code, 2 runs (138 to 230 atoms): 2,446 to 4,285 s each on 32 vCPUs (AMD EPYC, Intel Xeon).", "r²SCAN transmission in our DFT code, 2 runs (46 atoms): 617 to 1,061 s each on 16 vCPUs (AMD EPYC, Intel Xeon).", "PBEsol transmission in our DFT code, 2 runs (46 atoms): 476 to 540 s each on 16 vCPUs (AMD EPYC).", "LAK transmission in our DFT code, 2 runs (46 atoms): 641 to 752 s each on 16 vCPUs (AMD EPYC, Intel Xeon).", "r²SCAN relaxation of a bicrystal and its third vector, in our DFT code, 2 runs (28 atoms): 25 to 61 s each on 16 vCPUs (AMD EPYC)."]}